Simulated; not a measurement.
{"formula": "K2EuGeSe5", "space_group": "P2_1/c", "property": "the f ion's valence, multiplet and levels, and the gap that they leave", "method": {"name": "the Hubbard-I limit, starting from the crystal as relaxed in r²SCAN+rVV10", "program": "Elk 10.2.4; Quantum ESPRESSO 7.5 for the free ion's tabulated level and orbital", "run_in": "PBEsol", "as_run": ["Hubbard-I limit, from all-electron PBEsol without spin in Elk, with Eu's 4f electrons held in its core. The model omits their mixing with the bands, and their crystal field. The count is changed on every Eu at once, so a dilute one's levels may differ."], "by_quantity": ["band gap: PBEsol with Hubbard-I f levels", "effective moment of the f ion: the free ion's multiplets, at 300 K", "valence of the f ion: Hubbard-I limit"], "in_general": "All-electron PBEsol holds the f electrons in the core. Half an electron more or fewer gives the energy to gain or lose one. The free ion's multiplets are added, scaled to the lanthanides' measured spectra and ionisation energies (NIST). Mixing, crystal field and relaxation are left out. The loss energy is within 0.4 eV of EuO's and Ce₂O₃'s measured gaps, the gain energy 1 eV under Eu₂O₃'s (arXiv:1203.6771, cond-mat/0503667). Elk gives the crystal's levels, Quantum ESPRESSO the free ion's level and orbital, and TRIQS its multiplets. Our own scripts integrate the orbital's repulsion, add these up and choose the valence.", "caveats": ["The f level, and any gap that it sets, moves by about 0.3 eV with the size of the sphere in which the f electrons are held."]}, "notes": ["Hubbard-I limit, from all-electron PBEsol without spin in Elk, with Eu's 4f electrons held in its core. The model omits their mixing with the bands, and their crystal field. The count is changed on every Eu at once, so a dilute one's levels may differ.", "The free ion's ground multiplet is ⁸S7/2, with g = 1.99 and a saturated moment of 7.0 μB, and the next lies 3.2 eV higher. Its effective moment at 300 K is 7.9 μB."], "caution": "Some of these results are doubtful; see the notes after them.", "structure": {"cell": {"a": 11.747, "b": 9.885, "c": 8.801, "beta": 90.51}, "sites": [["K", "4e", 0.0417, 0.2042, 0.0223], ["K", "4e", 0.1985, 0.5496, 0.8705], ["Eu", "4e", 0.4844, 0.2283, 0.1029], ["Ge", "4e", 0.2525, 0.0175, 0.7985], ["Se", "4e", 0.0687, 0.5123, 0.1979], ["Se", "4e", 0.2531, 0.6425, 0.5037], ["Se", "4e", 0.2894, 0.2425, 0.8662], ["Se", "4e", 0.4066, 0.537, 0.1355], ["Se", "4e", 0.4181, 0.5649, 0.67]], "relaxed_in": "r²SCAN+rVV10", "starting_structure": "a measured one from the Crystallography Open Database"}, "values": {"f_ion's_valence_in_the_Hubbard-I_limit": 2, "energy_to_lift_an_f_electron_into_the_empty_bands_in_the_Hubbard-I_limit_in_eV": 1.7, "energy_to_bring_an_electron_from_the_filled_bands_into_the_f_shell_in_the_Hubbard-I_limit_in_eV": null, "gap_in_the_Hubbard-I_limit_where_it_is_zero_or_a_4f_level_sets_it_in_eV": 1.7, "PBEsol_gap_of_the_bands_other_than_f_at_the_valence_in_the_Hubbard-I_limit_in_eV": 1.7, "free_f_ion's_effective_moment_at_300_K_in_μB": 7.9}, "notes_on_the_results": {"notes": ["Eu is divalent here, with seven 4f electrons. For each Eu, it would cost 1.7 eV to lift one into the empty bands. The cost of adding one to a divalent ion is too high to be calculated.", "With divalent Eu, the other bands have a gap of 1.7 eV, which PBEsol usually makes 1 to 2 eV too small. The smallest gap is probably that from 4f to the empty bands, here 1.7 eV."], "on_the_method": {"caveats": ["The smallest gap is probably that from 4f to the empty bands, here 1.7 eV."]}}, "run_times": {"this_calculation": ["Elk, PBEsol all-electron ground state with f electrons in the core, 2 runs (36 atoms): 56 to 61 min each on 16 vCPUs (AMD EPYC)."]}}